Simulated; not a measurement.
{"formula": "BaNi2S3", "space_group": "P4_12_12", "property": "spin–orbit splittings at the band edges", "method": {"name": "r²SCAN with spin–orbit coupling", "program": "dft", "known_error": "In our tests on 11 semiconductors with no atom heavier than tellurium, r²SCAN's split-off energies were typically 5% under the measured ones (in Carrier and Wei, arXiv:cond-mat/0403409), while its gaps are usually too narrow, and its spin splittings have had only one test against measurement (Sakano et al., arXiv:1205.3005)."}, "notes": ["The bands, and so the gap, were made self-consistent with spin–orbit coupling, with no atom moved.", "Coordinates of k are in the reciprocal axes of the conventional cell."], "structure": {"cell": {"a": 6.503, "c": 11.927}, "sites": [["Ba", "4a", 0.1742, 0.1742, 0], ["Ni", "8b", 0.0096, 0.2522, 0.3749], ["S", "4a", 0.7407, 0.7407, 0], ["S", "8b", 0.1697, 0.2586, 0.7396]], "relaxed_in": "r²SCAN", "starting_structure": "a guess, made by putting other elements into another crystal's structure, and relaxing or resizing it with learned potentials"}, "values": {"r²SCAN_gap_without_the_coupling_eV": 0.52, "r²SCAN_gap_with_the_coupling_eV": 0.52, "valence_top_at": "Γ", "conduction_bottom_at": "near k = (0.33, 0.33, 0)", "valence_spin_splitting_meV": 0, "valence_spin_splitting_coefficient_α_eV_Å": "under 0.05", "conduction_spin_splitting_meV": 3}, "ground_state": {"method": "r²SCAN", "program": "dft", "energy_above_hull_meV_per_atom": 36, "magnetic_order": "none"}, "notes_on_the_results": {"notes": ["Without the coupling, neither edge is a threefold level that lies clear of the other bands, so no split-off energy is given.", "Spins at the valence edge: the band's two branches lie within 1 meV of each other. Near Γ they have no splitting that is linear in k, or one with a coefficient under 0.05 eV Å. The fit gives about 0.044, which is too small to be resolved here.", "Spins at the conduction edge: the band's two branches lie 3.3 meV apart. The edge is a valley away from the k-points at which time reversal makes them meet, so it has no linear coefficient.", "The remaining notes are on the crystal's structure and ground state.", "At its size, the gap in r²SCAN is typically 20 to 40% too narrow, by our tests, and can be under half the real one."]}, "run_times": {"this_property": ["r²SCAN+SOC single point with band energies (24 atoms, 36 k-points, with a search for the band edges over many further k-points): 98 s on 16 vCPUs (AMD EPYC)."]}}